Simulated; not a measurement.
{"formula": "Ru4RhGa5", "space_group": "P4/mmm", "property": "relaxed structure and formation energy", "method": {"name": "r²SCAN", "program": "dft", "known_error": "On alloys and other crystals with few anions or none in our tests, it missed measured formation enthalpies by 0.05 eV per atom and volumes by 1.5% on average. Its competing phases and elements may have used any of our builds. Put on one zero, their energies agreed within 0.13 meV per atom in nine of ten, but about one magnetic run in fifty ended in another state."}, "notes": ["A learned potential took the relaxation's first steps, and DFT finished it. No distortion of lower symmetry was looked for, except any that an order of spins or orbitals brings, so the crystal may be unstable against one.", "The hull is built from a list of measured and predicted phases of these elements, in the same method. Most of those were relaxed by a learned potential and then loosely by DFT, which in a few left the potential's cell as it was.", "In our tests the cohesive energies of 22 transition metals missed by 0.4 eV per atom on average, and a compound carries its elements' errors in proportion.", "The states at the Fermi level are averaged over about 0.1 eV.", "A label such as Ru1 counts that element's sites, in the structure's order.", "The formation energy is relative to hcp Ru, fcc Rh and α-Ga.", "Our list of phases has no other structure of this formula, so none was compared."], "caution": "Some of these results are doubtful; see the notes after them.", "structure": {"cell": {"a": 2.999, "c": 14.985}, "sites": [["Ru", "2g", 0, 0, 0.1997], ["Ru", "2g", 0, 0, 0.4001], ["Rh", "1a", 0, 0, 0], ["Ga", "1d", 0.5, 0.5, 0.5], ["Ga", "2h", 0.5, 0.5, 0.1024], ["Ga", "2h", 0.5, 0.5, 0.3003]], "relaxed_in": "r²SCAN", "before_relaxation": {"source": "a calculated one from the Alexandria database", "space_group": "P4/mmm", "cell": {"a": 3.03, "c": 15.157}, "sites": [["Ru", "2g", 0, 0, 0.2], ["Ru", "2g", 0, 0, 0.4], ["Rh", "1a", 0, 0, 0], ["Ga", "1d", 0.5, 0.5, 0.5], ["Ga", "2h", 0.5, 0.5, 0.1024], ["Ga", "2h", 0.5, 0.5, 0.2998]]}}, "values": {"formation_energy_eV_per_atom": -0.421, "energy_above_hull_meV_per_atom": 8, "cohesive_energy_eV_per_atom": 4.9, "band_gap_eV": 0.0, "states_at_fermi_level_per_eV_per_atom": 0.7, "unenhanced_sommerfeld_coefficient_mJ_per_K2_per_mol_of_atoms": 1.65, "density_g_per_cm3": 10.55, "volume_Å3_per_atom": 13.48, "magnetic_order": "ferromagnetic", "kind_of_order_is_decided_in_this_method": false, "net_moment_μB_per_formula_unit": 0.42, "dimensions_of_bonding": 3, "is_polar": false, "nearest_neighbours_Å": {"Ru–Ga": 2.57, "Rh–Ga": 2.62}, "neighbours": {"Ru1": "8 Ga (4 at 2.57 and 4 at 2.60 Å), 1 Rh at 2.99 Å and 5 Ru at 3.00 Å", "Ru2": "8 Ga (4 at 2.59 and 4 at 2.60 Å) and 6 Ru (1 at 2.99 and 5 at 3.00 Å)", "Rh": "8 Ga at 2.62 Å, 2 Ru at 2.99 Å and 4 Rh at 3.00 Å", "Ga1": "8 Ru at 2.60 Å and 6 Ga (2 at 2.99 and 4 at 3.00 Å)", "Ga2": "4 Ru at 2.57 Å, 4 Rh at 2.62 Å and 6 Ga (1 at 2.97, 4 at 3.00 and 1 at 3.07 Å)", "Ga3": "8 Ru (4 at 2.59 and 4 at 2.60 Å) and 6 Ga (1 at 2.97, 1 at 2.99 and 4 at 3.00 Å)"}, "lowest_mixture_of_other_formulas": [{"formula": "RuGa2", "space_group": "Fddd", "share_of_atoms": 0.45, "formation_energy_eV_per_atom": -0.439, "structure_is_from": "the Materials Project"}, {"formula": "RuRhGa2", "space_group": "Fm-3m", "share_of_atoms": 0.4, "formation_energy_eV_per_atom": -0.578, "structure_is_from": "the Materials Project"}, {"formula": "Ru", "share_of_atoms": 0.15}], "energy_above_that_mixture_meV_per_atom": 8}, "notes_on_the_results": {"notes": ["The magnetic order is undecided, since the lowest states are too close to rank with confidence. DFT often gives a metal weak moments that the real one lacks, so this one's may not be real."]}, "run_times": {"relaxation_and_ground_state": ["The learned potential PET-MAD, first guess at the structure, which DFT may not use (10 atoms): 14 s on 4 vCPUs (Intel Xeon).", "r²SCAN single point, 8 runs (10 atoms): from 9 s (288 k-points, light settings) to 41 s (676 k-points, spin-polarised) on 4 vCPUs (AMD EPYC), summing to 2.4 min.", "r²SCAN single point, 11 runs (20 atoms, spin-polarised): from 11 s to 46 s (both of those: 144 k-points, light settings) on 16 vCPUs (AMD EPYC), summing to 3.9 min.", "r²SCAN relaxation (10 atoms, 324 k-points, 5 steps): 9 s on 16 vCPUs (AMD EPYC).", "r²SCAN single point with band energies (10 atoms, 676 k-points, bands at 169 k-points, spin-polarised): 24 s on 16 vCPUs (AMD EPYC).", "Together these used 82 vCPU-minutes."]}}